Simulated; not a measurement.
{"film": "amorphous InGaZnO₄ of low density (5.53 g/cm³)", "defect": "one added H", "method": "Plane-wave PAW DFT in VASP 6.6.1, with the potentials In_d, Ga_d_GW, Zn, O and H, at 450 eV, in a periodic amorphous cell of about 72 metal atoms, made self-consistent at the one k-point (¼, ¼, ¼). Each run begins with a rough one in PBEsol, which in a charged cell gives a BRMIX warning, as it starts from neutral atoms. Every run is a single point at a structure that r²SCAN relaxed in our DFT code, in a cell that a learned potential had quenched. A defect's structure is a minimum from a search about one site. It needn't be the lowest there, nor its charge the stable one. The cell has one defect for about 100 O, and a uniform background cancels any charge. Its O are matched to the perfect film's by the least movement, which also names any vacant site, and a distance from the defect is from the nearest of that site and its H. r²SCAN and LAK are meta-GGAs, and HSE06 is a screened hybrid. A hyperfine coupling, as ESR or ENDOR sees it, is between the cell's one unpaired electron and a nucleus, with the atoms at rest, scalar relativity and no spin–orbit coupling. It has an isotropic (Fermi contact) part and a dipolar one, and its principal values include both. The core's polarisation is included for O, and left out for the metals. The nuclear g-factors are 5.586 for ¹H, −0.758 for ¹⁷O, 1.231 for ¹¹⁵In, 1.344 for ⁶⁹Ga and 0.350 for ⁶⁷Zn, from PySCF's table. An atom's spin is that within its own sphere, so the atoms' spins add up to less than one, and H's small sphere holds only about 37% of a neutral H atom's. The spread is the share of the atoms over which the spin lies, by the participation ratio of their spins' sizes. The pattern's standard deviation is that in field of all the ESR lines together, resolved splittings included, from the couplings of all the cell's In, Ga and H, taken as those isotopes, over all directions, at a g of 2 and in a much greater field. It isn't one line's width, and where one nucleus gives most of it, ESR may see separate lines. In, Ga and Zn count as bonded to O within 2.65, 2.35 and 2.5 Å, and to H within 2.45, 2.2 and 2.25, and H to O within 1.3.", "film's_making": "The film is modelled by 8 cubic, periodic and stoichiometric cells of 168 atoms, with no surface and no hydrogen of their own. A learned potential cooled each from a melt, at 10 K/ps from 1,900 to 700 K, in a swollen box that it then released, which left it less dense, with wider voids. r²SCAN relaxed the cells to zero pressure, though a cube keeps a shear stress of about 1 GPa, and aged them: it put a vacancy (neutral, and +2) or a proton at each O, or a hydride beside each metal atom, relaxed, undid that and relaxed again, and kept any form that was over 0.04 eV lower with no O–O or metal–metal bond. A wider search can still find lower ones. A sputtered or ALD film isn't made so, and its structure may differ.", "known_errors": "Such a form is almost never the stable one, and many sites have none. Of about 2,100, 99% lay over the mean of the two neighbouring charges in HSE06, and a neutral H atom by 1.7 to 3.2 eV. In eight small radicals in r²SCAN, each element's largest principal values were on average within 3% of those of PySCF with all electrons. In another, whose spin lies in a p orbital of O, r²SCAN's isotropic part there was 50% too large, and HSE06's 4%. At a Zn with spin in its d shell, the core's term that is left out can exceed the isotropic coupling. In six defects' cells in r²SCAN, four k-points moved the largest isotropic coupling by at most 3%, though in three the gap closed, so a larger cell, which wasn't tried, might not hold the electron so. LAK's and HSE06's values are at r²SCAN's structure, and would differ at their own. No second code has repeated a film.", "lab_check": "Against the largest principal values at ten nuclei, of interstitial Zn in ZnSe, H in CaF₂, muonium in MgO and the radicals ZnH, GaO and InO, HSE06's median miss was 5%, with eight within 30%, which passes our bars of 15% and three quarters. r²SCAN's was 5%, and LAK's 6%. But the only Ga and In among them, in GaO and InO, were 46 and 68% too small in HSE06, 30 and 44% in r²SCAN, and 10 and 12% in LAK. We found no measured coupling of a vacancy, or in a film.", "series": "Hyperfine couplings: added H atoms in amorphous InGaZnO₄ of low density (5.53 g/cm³)", "cell": {"name": "cell 3, site 93", "atoms_with_no_defect": "In24 Ga24 Zn24 O96", "side_Å": 13.13, "film's_density_g/cm³": 5.53}, "charge": "0", "hydrogen_is": "H on metal", "about_this_form": ["This form is a minimum in r²SCAN, but not in HSE06. Relaxing it in HSE06 in our DFT code led to another structure, with a move of 1.9 Å and a formation energy about 2.0 eV lower, whose highest electron lies in the conduction band. All values here, HSE06's included, are at r²SCAN's structure."], "electrons": "one fewer than O²⁻, OH⁻, H⁻ and H₂ need, as with a neutral H atom or a hole on O", "spin's_spread": {"r²SCAN": 0.038, "LAK": 0.039, "HSE06": 0.034}, "atom_with_the_most_spin_in_its_sphere": {"r²SCAN": "H 168", "LAK": "H 168", "HSE06": "H 168"}, "nuclei,_which_are_any_H_and_the_atoms_with_the_most_spin_or_contact_density": [{"nucleus": "¹H of atom 168", "neighbours_(and_how_many_O_each_metal_has)": "Zn at 1.69 Å (4 O), In at 2.43 Å (4 O); nearest O at 2.27 and 2.60 Å", "spin_in_s,_p_and_d": {"r²SCAN": "0.215 0.001 0.000", "LAK": "0.214 0.000 0.000", "HSE06": "0.245 0.000 0.000"}, "isotropic_coupling_MHz": {"HSE06": 928}, "principal_values_MHz": {"HSE06": [925, 929, 931]}}, {"nucleus": "¹⁷O of atom 93", "neighbours_(and_how_many_O_each_metal_has)": "Zn at 1.87 Å (4 O), Zn at 1.89 Å (4 O), In at 2.12 Å (5 O)", "from_the_defect_Å": 2.62, "in_the_perfect_film": "Zn at 1.84 Å (4 O), Zn at 1.87 Å (4 O), In at 2.11 Å (5 O)", "moved_from_there_Å": 0.1, "spin_in_s,_p_and_d": {"r²SCAN": "0.004 0.128 0.000", "LAK": "0.004 0.132 0.000", "HSE06": "0.004 0.129 0.000"}, "isotropic_coupling_MHz": {"HSE06": -21.1}, "principal_values_MHz": {"HSE06": [3.4, 3.7, -70.5]}}, {"nucleus": "¹⁷O of atom 154", "neighbours_(and_how_many_O_each_metal_has)": "Zn at 1.91 Å (4 O), Zn at 1.91 Å (4 O), In at 2.06 Å (4 O); H at 2.27 Å", "from_the_defect_Å": 2.27, "in_the_perfect_film": "Zn at 1.91 Å (4 O), Zn at 1.91 Å (4 O), In at 2.05 Å (4 O)", "moved_from_there_Å": 0.05, "spin_in_s,_p_and_d": {"r²SCAN": "0.006 0.096 0.000", "LAK": "0.006 0.107 0.000", "HSE06": "0.006 0.086 0.000"}, "isotropic_coupling_MHz": {"HSE06": -43.0}, "principal_values_MHz": {"HSE06": [-25.1, -26.4, -77.3]}}, {"nucleus": "⁶⁷Zn of atom 62", "neighbours": "O at 1.87, 2.02, 2.08 and 2.20 Å; H at 1.69 Å; nearest metal In at 2.90 Å", "from_the_defect_Å": 1.69, "in_the_perfect_film": "O at 1.84, 1.94, 2.10 and 2.12 Å; nearest metal In at 2.85 Å", "moved_from_there_Å": 0.09, "spin_in_s,_p_and_d": {"r²SCAN": "-0.013 0.013 0.094", "LAK": "-0.014 0.011 0.099", "HSE06": "-0.012 0.018 0.083"}, "isotropic_coupling_MHz": {"HSE06": -61.0}, "principal_values_MHz": {"HSE06": [-35.9, -65.5, -81.5]}}, {"nucleus": "¹¹⁵In of atom 0", "neighbours": "O at 2.05, 2.06, 2.10 and 2.11 Å; H at 2.43 Å; nearest metal Zn at 3.18 Å", "from_the_defect_Å": 2.43, "in_the_perfect_film": "O at 2.05, 2.06, 2.08 and 2.11 Å; nearest metal Zn at 3.25 Å", "moved_from_there_Å": 0.04, "spin_in_s,_p_and_d": {"r²SCAN": "-0.004 -0.006 0.000", "LAK": "-0.005 -0.007 0.000", "HSE06": "-0.005 -0.006 0.001"}, "isotropic_coupling_MHz": {"HSE06": -140}, "principal_values_MHz": {"HSE06": [-136, -139, -144]}}, {"nucleus": "⁶⁷Zn of atom 56", "neighbours": "O at 1.91, 1.93, 2.07 and 2.08 Å; nearest metal Ga at 2.81 Å", "from_the_defect_Å": 3.98, "in_the_perfect_film": "O at 1.91, 1.93, 2.08 and 2.09 Å; nearest metal Ga at 2.81 Å", "moved_from_there_Å": 0.03, "spin_in_s,_p_and_d": {"r²SCAN": "0.002 0.003 0.006", "LAK": "0.002 0.003 0.007", "HSE06": "0.002 0.003 0.003"}, "isotropic_coupling_MHz": {"HSE06": 7.3}, "principal_values_MHz": {"HSE06": [6.0, 6.8, 9.1]}}, {"nucleus": "⁶⁷Zn of atom 50", "neighbours": "O at 1.89, 1.99, 2.03 and 2.12 Å; nearest metal Ga at 2.61 Å", "from_the_defect_Å": 2.71, "in_the_perfect_film": "O at 1.87, 1.98, 2.02 and 2.13 Å; nearest metal Ga at 2.60 Å", "moved_from_there_Å": 0.04, "spin_in_s,_p_and_d": {"r²SCAN": "-0.002 -0.003 0.003", "LAK": "-0.003 -0.003 0.003", "HSE06": "-0.003 -0.003 0.002"}, "isotropic_coupling_MHz": {"HSE06": -10.6}, "principal_values_MHz": {"HSE06": [-10.0, -10.7, -11.1]}}], "ESR_pattern's_standard_deviation_mT": {"whole": {"r²SCAN": 19.6, "LAK": 19.9, "HSE06": 22.4}, "without_the_nucleus_that_adds_most": {"r²SCAN": 12.8, "LAK": 13.5, "HSE06": 15.1}}, "run_times": ["r²SCAN single point with spin, and hyperfine couplings, in VASP (169 atoms): 3,485 s on 16 vCPUs (AMD EPYC).", "LAK single point with spin, and hyperfine couplings, in VASP (169 atoms): 2,378 s on 16 vCPUs (Intel Xeon).", "HSE06 single point with spin, and hyperfine couplings, in VASP (169 atoms): 4,420 s on 32 vCPUs (AMD EPYC)."]}